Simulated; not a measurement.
{"formula": "Hf3Pd4Zn4", "space_group": "Immm", "property": "relaxed structure and formation energy", "method": {"name": "r²SCAN", "program": "dft", "known_error": "On alloys and other crystals with few anions or none in our tests, it missed measured formation enthalpies by 0.05 eV per atom and volumes by 1.5% on average. Its competing phases and elements may have used any of our builds. Put on one zero, their energies agreed within 0.13 meV per atom in nine of ten, but about one magnetic run in fifty ended in another state."}, "notes": ["A learned potential took the relaxation's first steps, and DFT finished it. No distortion of lower symmetry was looked for, except any that an order of spins or orbitals brings, so the crystal may be unstable against one.", "The values with spin–orbit coupling rest on a further run, with no atom moved. All the others leave it out.", "The hull is built from a list of measured and predicted phases of these elements, in the same method. Most of those were relaxed by a learned potential and then loosely by DFT, which in a few left the potential's cell as it was.", "In our tests the cohesive energies of 22 transition metals missed by 0.4 eV per atom on average, and a compound carries its elements' errors in proportion.", "The states at the Fermi level are averaged over about 0.1 eV.", "A label such as Hf1 counts that element's sites, in the structure's order.", "The formation energy is relative to hcp Hf, fcc Pd (ferromagnetic in r²SCAN, unlike the real metal; the moments lower that metal by about 10 meV per Pd atom) and hcp Zn.", "Our list of phases has no other structure of this formula, so none was compared."], "values": {"formation_energy_eV_per_atom": -0.493, "energy_above_hull_meV_per_atom": 94, "cohesive_energy_eV_per_atom": 4.25, "band_gap_eV": 0.0, "states_at_fermi_level_per_eV_per_atom": 0.59, "unenhanced_sommerfeld_coefficient_mJ_per_K2_per_mol_of_atoms": 1.4, "density_g_per_cm3": 11.43, "volume_Å3_per_atom": 16.15, "magnetic_order": "none", "formation_energy_with_spin_orbit_eV_per_atom": -0.491, "band_gap_with_spin_orbit_eV": 0.0, "states_at_fermi_level_with_spin_orbit_per_eV_per_atom": 0.6, "dimensions_of_bonding": 3, "is_polar": false, "nearest_neighbours_Å": {"Pd–Zn": 2.51, "Hf–Hf": 2.89}, "neighbours": {"Hf1": "2 Hf at 2.89 Å, 8 Pd at 2.95 Å and 4 Zn at 2.99 Å", "Hf2": "2 Hf at 2.89 Å, 6 Pd (4 at 2.90 and 2 at 2.95 Å) and 6 Zn (4 at 2.93 and 2 at 3.08 Å)", "Pd1": "2 Zn at 2.51 Å, 3 Pd (1 at 2.73 and 2 at 2.89 Å) and 6 Hf at 2.95 Å", "Pd2": "5 Zn (1 at 2.56, 2 at 2.63 and 2 at 2.67 Å), 2 Pd at 2.89 Å and 4 Hf at 2.90 Å", "Zn1": "4 Pd (2 at 2.63 and 2 at 2.67 Å), 6 Zn (4 at 2.73 and 2 at 2.89 Å) and 2 Hf at 3.08 Å [anticuboctahedron]", "Zn2": "3 Pd (2 at 2.51 and 1 at 2.56 Å), 2 Zn at 2.89 Å and 6 Hf (4 at 2.93 and 2 at 2.99 Å)"}, "lowest_mixture_of_other_formulas": [{"formula": "HfPd2Zn", "space_group": "Pmmn", "share_of_atoms": 0.727, "formation_energy_eV_per_atom": -0.699, "structure_is_from": "OQMD"}, {"formula": "HfZn2", "space_group": "Fd-3m", "share_of_atoms": 0.273, "formation_energy_eV_per_atom": -0.288, "structure_is_from": "the Materials Project"}], "energy_above_that_mixture_meV_per_atom": 94}, "structure": {"cell": {"a": 2.892, "b": 4.363, "c": 28.153}, "sites": [["Hf", "2a", 0, 0, 0], ["Hf", "4j", 0.5, 0, 0.36], ["Pd", "4i", 0, 0, 0.4515], ["Pd", "4j", 0.5, 0, 0.1839], ["Zn", "4i", 0, 0, 0.2636], ["Zn", "4j", 0.5, 0, 0.0929]], "relaxed_in": "r²SCAN", "before_relaxation": {"source": "a calculated one from the Alexandria database", "space_group": "Immm", "cell": {"a": 2.908, "b": 4.408, "c": 28.4}, "sites": [["Hf", "2a", 0, 0, 0], ["Hf", "4j", 0.5, 0, 0.3604], ["Pd", "4i", 0, 0, 0.4516], ["Pd", "4j", 0.5, 0, 0.1836], ["Zn", "4i", 0, 0, 0.2641], ["Zn", "4j", 0.5, 0, 0.0927]]}}, "notes_on_the_results": {"notes": ["No lower state came from starting with parallel or opposed spins."]}, "run_times": {"relaxation_and_ground_state": ["The learned potential PET-MAD, first guess at the structure, which DFT may not use (11 atoms): 12 s on 4 vCPUs (AMD EPYC).", "r²SCAN single point, 10 runs (11 atoms): from 17 s (240 k-points, light settings) to 45 s (480 k-points) on 4 vCPUs (Intel Xeon), summing to 5.2 min.", "r²SCAN single point, 4 runs (22 atoms, spin-polarised, light settings): from 21 s (96 k-points) to 2.4 min (150 k-points) on 16 vCPUs (Intel Xeon), summing to 4.4 min.", "r²SCAN relaxation (11 atoms, 240 k-points, 5 steps): 19 s on 16 vCPUs (Intel Xeon).", "r²SCAN single point with band energies (11 atoms, 240 k-points, bands at 240 k-points): 43 s on 16 vCPUs (Intel Xeon).", "r²SCAN single point with density of states (11 atoms, 144 k-points, 1,152-point k-mesh for the density of states): 23 s on 16 vCPUs (Intel Xeon).", "r²SCAN+SOC single point with density of states (11 atoms, 144 k-points, 1,152-point k-mesh for the density of states): 72 s on 16 vCPUs (Intel Xeon).", "Together these used 2.2 vCPU-hours."]}}